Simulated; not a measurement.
{"material": "amorphous SiO₂/largely crystalline HfO₂ with an oxide layer of 75% Ga and 25% Ti", "family": "dipole layers between amorphous silica and largely crystalline hafnia", "design": {"dopant": "Ga", "codopant": "Ti", "share": 25}, "added_cations_1e14_per_cm2": {"Ga": 5.44, "Ti": 1.81}, "method": "Learned potentials made this structure. NEP89 quenched the two films, and PET-MAD relaxed them, and then, with every mass set to 25 u, melted the middle of the stack at 5000 K, held it at 3200 K for 4.5 ps, cooled it to 1400 K in 9 ps and then to 100 K, and relaxed it. r²SCAN at 500 eV (PAW, Γ point, dipole correction) then relaxed it for up to 12 steps, towards 0.12 eV/Å. Atoms tagged 0 stayed where the potentials put them, and those tagged 2 moved as one body. The undoped stacks' and crystalline oxides' values were calculated beforehand in the DFT code, with the same PAW files. A threshold shift is the vacuum step of a blank, which is the same stack with a layer of HfO₂, less this stack's.", "check_against_measurements": "This method missed its check: for six elements, differences between mean shifts were 0.32 V off, where 0.25 was allowed and predicting no change gives 0.44. That supports a large change's direction, and not its size. The other quantities are unchecked. No measured shift was compared for Ga. Measured with Ti alone, in other stacks: about +0.25 V for 1 nm of its oxide (Maeng et al., Applied Physics Letters 96, 082905, 2010).", "limits": "There is no silicon channel, gate metal or fixed charge, and the layer was put at the interface by hand. The potentials have no explicit long-range electrostatics. PET-MAD's energies favour large dipoles more than r²SCAN's do, so it probably exaggerates differences between layers. The slab's free faces can set its gap. The melt's height is fixed by an assumed volume for each oxide, which the added thickness mostly repeats.", "note": "This is one small glass. Its step scatters from glass to glass by 0.6 to 1.2 V, depending on the layer, so only the mean of many is a prediction. A state's shares are as the DFT code divides it among the atoms, and another division would give other shares.", "zero_of_the_shifts": "The blank only adds HfO₂ to HfO₂, which should shift nothing, yet its vacuum step lies 0.26 ± 0.05 V from that of the stack with no layer, for an unknown cause. So the zero of these shifts is unsure by about that much, and those from the blank were mostly more negative than the measured ones.", "threshold_shift_of_all_cells_V": {"mean": 0.077, "standard_error": 0.066, "cells": 128, "mean_from_the_stack_with_no_layer": 0.342}, "r2SCAN": {"vacuum_step_hafnia_less_silica_eV": -2.408, "slab_gap_eV": 2.971, "highest_filled_state_shares": {"O": 0.96, "Si": 0.04, "Hf": 0.0, "Ga": 0.0, "Ti": 0.0}, "lowest_empty_state_shares": {"O": 0.2, "Si": 0.01, "Hf": 0.04, "Ga": 0.01, "Ti": 0.74}, "threshold_shift_V": 0.98, "largest_force_left_eV_per_angstrom": 0.065, "dopants": {"Ga": {"effective_coordination_number": 4.04, "oxygen_bond_angstrom": 1.858, "share_of_its_oxygens_on_Si": 0.52, "share_of_its_oxygens_on_Hf": 0.57}, "Ti": {"effective_coordination_number": 4.3, "oxygen_bond_angstrom": 1.855, "share_of_its_oxygens_on_Si": 0.62, "share_of_its_oxygens_on_Hf": 0.38}}, "Si_O_Si_bridges": 37, "oxygens_on_one_Si": 22, "O_O_bonds": 0}, "structure_from_the_learned_potentials": {"cell_angstrom": [10.5, 10.5, 29.0], "elements": "O Si Si Si O O O Si O O O Si Si O Si O Si Si Si O Si O O Si O O O Si Si O O O O O Si O O Si O O Si O O O O Si O O Si O O O O Si O Si O O O Si Si O O Si O O O O O O O O O O O O O O O Hf O O O Hf O O O Hf O O Hf O Hf O O O O Hf O O O Hf O O Hf O O Hf Hf Hf O O O Hf O Hf O O O O O Hf Hf Hf Hf O O O Hf Hf O O Hf O O O Hf Hf Hf O Hf O O O O Ga O O Ga Ga Ti O Ga O O Ga Ti O O O O Ga O O O", "tags": "001111000001101110010001101001100011101001111100110101001111100011011110122121111112121212212111211222211221211221212212121221111222122211212221111111111111111111111", "positions_angstrom": [[3.377, 3.662, 6.156], [4.443, 4.417, 7.14], [6.997, 6.361, 9.351], [1.289, 6.18, 14.295], [9.835, 9.8, 18.458], [3.979, 8.814, 16.138], [4.053, 10.207, 8.604], [3.452, 9.07, 7.602], [10.32, 10.194, 5.969], [0.429, 7.787, 7.252], [9.6, 4.135, 7.467], [4.416, 9.912, 15.02], [4.908, 9.988, 9.963], [0.727, 4.237, 5.512], [4.992, 4.261, 17.656], [4.576, 0.691, 10.99], [3.861, 7.309, 11.363], [1.226, 7.245, 8.601], [0.24, 4.218, 8.586], [1.636, 3.898, 19.886], [5.361, 7.169, 7.084], [0.87, 9.965, 8.424], [9.397, 2.346, 5.478], [0.9, 7.396, 11.706], [0.772, 1.319, 10.238], [4.699, 8.564, 6.697], [6.977, 1.734, 10.839], [9.644, 3.925, 5.88], [10.428, 0.563, 9.099], [2.438, 7.934, 11.883], [9.006, 0.104, 9.7], [4.219, 6.012, 7.017], [7.773, 5.666, 8.111], [6.551, 6.678, 6.092], [5.493, 1.931, 11.536], [4.871, 6.95, 12.592], [10.295, 3.707, 10.052], [0.819, 9.331, 6.924], [5.734, 7.216, 15.124], [2.749, 7.837, 8.439], [1.814, 3.294, 6.358], [7.976, 7.097, 10.365], [9.291, 3.403, 14.542], [3.569, 3.39, 14.379], [8.321, 5.808, 15.187], [5.792, 7.802, 13.575], [6.019, 4.172, 6.747], [0.948, 5.666, 8.697], [7.614, 0.259, 10.512], [6.481, 10.032, 9.584], [9.992, 1.498, 7.846], [1.036, 6.05, 12.672], [1.41, 1.772, 5.948], [4.641, 4.581, 10.114], [2.364, 9.515, 6.473], [7.235, 5.285, 6.602], [3.263, 0.347, 14.396], [4.748, 3.332, 11.135], [0.645, 7.598, 10.117], [0.288, 2.586, 11.163], [8.105, 4.176, 15.296], [4.112, 3.984, 8.664], [5.928, 7.349, 8.612], [10.37, 1.303, 6.264], [6.141, 5.189, 10.07], [1.552, 3.149, 11.992], [1.483, 3.366, 7.956], [7.802, 9.902, 11.867], [4.569, 8.541, 10.61], [9.585, 2.098, 12.118], [3.694, 5.864, 10.596], [8.346, 4.826, 5.486], [8.675, 3.979, 16.832], [3.348, 5.417, 21.704], [10.346, 0.166, 21.701], [8.72, 1.602, 19.946], [6.846, 7.945, 21.514], [1.411, 1.389, 19.886], [5.192, 1.745, 19.704], [1.25, 0.35, 17.99], [5.102, 6.816, 19.812], [7.252, 6.883, 17.523], [1.026, 10.024, 16.261], [10.348, 3.943, 23.09], [9.982, 1.713, 17.607], [8.596, 2.65, 23.461], [7.379, 7.651, 13.34], [1.597, 1.28, 21.984], [3.719, 4.412, 18.701], [5.096, 7.902, 23.469], [3.348, 3.942, 23.086], [4.781, 2.727, 17.126], [5.099, 1.279, 21.984], [8.508, 7.026, 19.822], [1.603, 6.726, 19.89], [5.349, 0.485, 15.854], [3.346, 2.691, 21.5], [5.12, 2.444, 14.918], [3.316, 0.655, 18.167], [1.601, 5.09, 23.52], [3.347, 0.164, 21.698], [8.597, 6.535, 22.001], [1.596, 2.649, 23.454], [0.316, 4.619, 17.887], [8.822, 5.593, 18.169], [8.597, 10.346, 23.518], [10.348, 5.419, 21.708], [6.657, 7.973, 19.274], [10.346, 9.199, 23.096], [0.183, 3.266, 16.31], [2.845, 6.557, 14.696], [5.097, 2.648, 23.456], [10.34, 2.695, 21.503], [8.535, 0.194, 17.073], [5.098, 5.089, 23.519], [10.457, 8.139, 19.356], [10.338, 7.946, 21.515], [8.594, 7.903, 23.476], [1.747, 9.182, 19.152], [6.846, 2.693, 21.501], [6.984, 9.507, 17.914], [8.596, 1.283, 21.986], [7.143, 2.751, 19.425], [5.099, 6.531, 21.997], [6.848, 3.942, 23.089], [4.927, 9.271, 19.219], [7.116, 1.509, 17.824], [8.775, 4.145, 19.581], [5.329, 0.432, 17.977], [3.347, 9.198, 23.093], [6.849, 5.418, 21.706], [1.598, 10.345, 23.515], [10.428, 2.896, 19.429], [5.096, 10.345, 23.515], [1.594, 7.903, 23.468], [8.599, 5.091, 23.522], [3.362, 7.996, 19.396], [3.118, 2.493, 19.214], [6.847, 9.197, 23.095], [1.737, 2.505, 17.547], [1.597, 6.532, 21.998], [6.848, 0.165, 21.701], [3.345, 7.943, 21.512], [10.145, 7.008, 17.84], [8.605, 8.782, 15.631], [9.513, 1.552, 13.827], [1.113, 4.666, 14.904], [5.647, 1.839, 13.131], [9.976, 8.727, 14.315], [1.934, 3.351, 13.708], [7.53, 7.306, 15.722], [2.926, 6.821, 17.728], [8.264, 8.164, 11.761], [10.048, 8.091, 12.391], [6.61, 3.734, 15.059], [1.955, 5.31, 18.679], [3.887, 6.901, 16.084], [0.392, 7.319, 14.942], [0.926, 2.073, 14.718], [8.598, 0.946, 15.284], [5.221, 9.301, 13.754], [1.513, 0.3, 14.722], [6.392, 4.39, 18.468], [0.073, 10.331, 13.683], [4.779, 5.365, 16.525]]}, "structure_after_r2SCAN": {"cell_angstrom": [10.5, 10.5, 29.0], "elements": "O Si Si Si O O O Si O O O Si Si O Si O Si Si Si O Si O O Si O O O Si Si O O O O O Si O O Si O O Si O O O O Si O O Si O O O O Si O Si O O O Si Si O O Si O O O O O O O O O O O O O O O Hf O O O Hf O O O Hf O O Hf O Hf O O O O Hf O O O Hf O O Hf O O Hf Hf Hf O O O Hf O Hf O O O O O Hf Hf Hf Hf O O O Hf Hf O O Hf O O O Hf Hf Hf O Hf O O O O Ga O O Ga Ga Ti O Ga O O Ga Ti O O O O Ga O O O", "tags": "001111000001101110010001101001100011101001111100110101001111100011011110122121111112121212212111211222211221211221212212121221111222122211212221111111111111111111111", "positions_angstrom": [[3.377, 3.662, 6.156], [4.443, 4.417, 7.14], [7.0, 6.365, 9.344], [1.322, 6.228, 14.23], [9.908, 9.85, 18.347], [4.01, 8.88, 16.044], [4.053, 10.207, 8.604], [3.452, 9.07, 7.602], [10.32, 10.194, 5.969], [0.429, 7.787, 7.252], [9.6, 4.135, 7.467], [4.475, 9.978, 14.936], [4.914, 9.992, 9.953], [0.727, 4.237, 5.512], [5.038, 4.336, 17.542], [4.586, 0.698, 10.979], [3.864, 7.311, 11.335], [1.226, 7.245, 8.601], [0.24, 4.218, 8.586], [1.689, 3.951, 19.764], [5.361, 7.169, 7.084], [0.87, 9.965, 8.424], [9.397, 2.346, 5.478], [0.905, 7.417, 11.673], [0.783, 1.326, 10.223], [4.699, 8.564, 6.697], [6.978, 1.753, 10.782], [9.644, 3.925, 5.88], [10.428, 0.563, 9.099], [2.444, 7.94, 11.87], [9.012, 0.09, 9.699], [4.219, 6.012, 7.017], [7.773, 5.666, 8.111], [6.551, 6.678, 6.092], [5.506, 1.947, 11.492], [4.886, 6.952, 12.557], [10.273, 3.718, 10.038], [0.819, 9.331, 6.924], [5.761, 7.288, 15.066], [2.749, 7.837, 8.439], [1.814, 3.294, 6.358], [7.979, 7.103, 10.364], [9.336, 3.438, 14.437], [3.632, 3.495, 14.263], [8.378, 5.848, 15.098], [5.806, 7.838, 13.505], [6.019, 4.172, 6.747], [0.948, 5.666, 8.697], [7.618, 0.274, 10.493], [6.488, 10.023, 9.587], [9.992, 1.498, 7.846], [1.02, 6.06, 12.62], [1.41, 1.772, 5.948], [4.642, 4.591, 10.102], [2.364, 9.515, 6.473], [7.235, 5.285, 6.602], [3.345, 0.469, 14.356], [4.748, 3.342, 11.125], [0.632, 7.621, 10.098], [0.291, 2.602, 11.119], [8.15, 4.21, 15.187], [4.112, 3.984, 8.664], [5.928, 7.349, 8.612], [10.37, 1.303, 6.264], [6.138, 5.202, 10.072], [1.554, 3.173, 11.942], [1.483, 3.366, 7.956], [7.815, 9.938, 11.863], [4.572, 8.55, 10.604], [9.57, 2.113, 12.045], [3.683, 5.869, 10.578], [8.346, 4.826, 5.486], [8.716, 4.011, 16.723], [3.405, 5.476, 21.572], [10.403, 0.225, 21.569], [8.765, 1.654, 19.815], [6.903, 8.004, 21.382], [1.471, 1.442, 19.751], [5.252, 1.791, 19.587], [1.321, 0.39, 17.867], [5.163, 6.864, 19.682], [7.31, 6.939, 17.394], [1.068, 10.083, 16.129], [10.404, 4.002, 22.958], [10.05, 1.765, 17.513], [8.652, 2.709, 23.329], [7.395, 7.686, 13.298], [1.654, 1.339, 21.852], [3.774, 4.484, 18.597], [5.153, 7.961, 23.337], [3.405, 4.001, 22.954], [4.807, 2.794, 17.04], [5.156, 1.338, 21.852], [8.57, 7.07, 19.696], [1.657, 6.775, 19.764], [5.437, 0.528, 15.762], [3.402, 2.75, 21.368], [5.144, 2.504, 14.835], [3.379, 0.694, 18.042], [1.658, 5.149, 23.388], [3.404, 0.223, 21.566], [8.654, 6.594, 21.869], [1.653, 2.708, 23.322], [0.36, 4.661, 17.768], [8.868, 5.646, 18.036], [8.654, 10.405, 23.386], [10.405, 5.478, 21.576], [6.718, 8.011, 19.142], [10.403, 9.258, 22.964], [0.223, 3.307, 16.202], [2.888, 6.604, 14.577], [5.154, 2.707, 23.324], [10.396, 2.754, 21.371], [8.595, 0.253, 16.989], [5.154, 5.148, 23.387], [10.516, 8.186, 19.224], [10.395, 8.005, 21.383], [8.651, 7.962, 23.344], [1.81, 9.223, 19.016], [6.903, 2.752, 21.369], [7.059, 9.562, 17.829], [8.653, 1.342, 21.854], [7.191, 2.812, 19.291], [5.156, 6.59, 21.865], [6.905, 4.001, 22.957], [4.98, 9.307, 19.088], [7.166, 1.57, 17.7], [8.824, 4.201, 19.453], [5.387, 0.47, 17.875], [3.404, 9.257, 22.961], [6.906, 5.477, 21.574], [1.655, 10.404, 23.383], [10.474, 2.949, 19.311], [5.153, 10.404, 23.384], [1.651, 7.962, 23.336], [8.656, 5.15, 23.39], [3.422, 8.043, 19.264], [3.175, 2.555, 19.056], [6.904, 9.256, 22.963], [1.809, 2.553, 17.408], [1.654, 6.591, 21.866], [6.905, 0.224, 21.569], [3.402, 8.002, 21.38], [10.205, 7.055, 17.72], [8.663, 8.836, 15.535], [9.569, 1.58, 13.743], [1.163, 4.725, 14.856], [5.694, 1.852, 13.086], [10.049, 8.798, 14.252], [1.986, 3.423, 13.629], [7.585, 7.362, 15.584], [2.971, 6.861, 17.604], [8.291, 8.206, 11.719], [10.069, 8.13, 12.362], [6.653, 3.775, 14.969], [2.0, 5.36, 18.555], [3.925, 6.958, 15.969], [0.452, 7.38, 14.884], [0.984, 2.129, 14.622], [8.664, 0.987, 15.2], [5.227, 9.335, 13.656], [1.583, 0.373, 14.6], [6.439, 4.455, 18.348], [0.143, 10.383, 13.575], [4.822, 5.414, 16.394]]}, "run_times": ["melt and quench of 2 cells with the learned potential PET-MAD, 64 runs (165 atoms): 2,139 to 5,651 s each on 4 vCPUs (AMD EPYC, Intel Xeon).", "r²SCAN relaxation, 128 runs (165 atoms): 107 to 778 s each on 16 vCPUs (AMD EPYC, Intel Xeon).", "HSE06 single point, 4 runs (165 atoms): 545 to 797 s each on 16 vCPUs (AMD EPYC)."]}